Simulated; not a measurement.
{"fragment": "RhCl(PF3)", "formula": "RhPClF3", "face": "RhAl(110)", "about": "Part of a network of reactions for the thermal atomic layer deposition of RhAl on itself. The slab was cut from the crystal at rev-vdW-DF2's lattice (a = 2.990 Å), and is 6.4 Å thick, with its lowest 50% of atoms held and Al and Rh outermost. In rev-vdW-DF2 it had the lowest surface energy of 8 endings of 5 low-index faces that aren't polar, each in its smallest cell, at chemical potentials midway between those of the film's equilibria with its two neighbouring solids. In rev-vdW-DF2's tests of this slab with Cl, CO and an adatom, a finer k-mesh than the energies' moved an energy of adsorption by up to 0.04 eV (2.3%), a wider cell (where the site was the same) by 0.009 eV (0.5%), and more held layers by 0.06 eV (3.7%), where the percentages are of those energies' mean size.", "method": "Plane-wave PAW DFT. rev-vdW-DF2 made the structures and vibrations, from starts that learned potentials proposed, and r²SCAN+rVV10, optB88-vdW and RPBE are single points on those structures. optB88-vdW is close kin to rev-vdW-DF2, so their agreement shows little, and RPBE has no dispersion, so it binds large fragments too weakly. A star marks what is adsorbed. Each fragment is alone in its cell on a clean face, where a film that grows is crowded and rough. Energies are electronic, with no zero-point energy unless they say so. The slab is Al32Rh32, with its lowest 32 atoms held, in a cell of 1.01 nm² by 25 Å, with a dipole correction. Its k-mesh is 2×2 shifted for structures and 3×3 for energies, which are extrapolated from a Gaussian smearing of 0.2 eV. Each energy had a search for lower electronic states. rev-vdW-DF2's also tested for a magnet, and the other methods have spin only where it found one. Free molecules and solids were relaxed in rev-vdW-DF2 too, in cells and meshes of their own, and each method has one cutoff for them and the slab. Atoms count as bonded within 1.22 times the sum of their covalent radii plus 0.1 Å, and hollows of different stacking aren't told apart. Wavenumbers are with the slab held still, so by the reduced mass the stretch of a bond to one of its atoms is too low, by up to about half where that atom is much the lighter.", "search": "The learned potential PET-MAD relaxed 112 starts, which were made by docking it at random sites. It then tried 96 changes to the lowest. Another learned potential relaxed 144 more starts. DFT relaxed 5 of the proposed structures.", "known_errors": ["Against 9 binding energies of H, O and small molecules on Ru, Rh and Ir, derived from measurements, the mean absolute error was 0.33 eV (29% of the mean size) in rev-vdW-DF2, 0.49 (43%) in r²SCAN+rVV10, 0.33 (29%) in optB88-vdW and 0.29 (25%) in RPBE. In rev-vdW-DF2, all of them were too strong. RPBE's error is mostly that of NH₃ and two alkanes, which it binds too weakly or not at all. In rev-vdW-DF2, 7 differences between them of over 0.2 eV (0.61 on average) were 25% off, and 100% had the right sign. So rev-vdW-DF2 missed our pass mark (0.2 eV and 25%, with differences under 50% off and 85% right in sign). Trends between faces are barely tested. No measured case had a halogen, a precursor or a large ligand, or was on Mo or a compound.", "In all 26 whole reactions that were checked against tabulated enthalpies (of metal halides, carbonyls and RuO₄), all four methods put the way from the gaseous precursor to the film too far uphill, by a mean 1.6 to 1.9 eV a molecule (47% to 57% of the mean size). Their spread doesn't show this error, and how it's shared among the steps is unknown.", "A random 75 early fragments were searched again, about three times as hard and from another seed. In rev-vdW-DF2 that found a state over 0.1 eV lower (3% of a mean formation energy) in 6 of them, by at most 0.8 eV. The larger ones among them had had about 50 to 65 starts on PET-MAD, where later ones have 112."], "first_starts_that_became_something_else_on_PET-MAD": {"Rh(PF2)Cl* + F*": 17, "Rh(PF3)* + Cl*": 6, "Rh(PF2)* + Cl* + F*": 5, "Rh(PF)Cl* + 2 F*": 4, "others": 6}, "formation_energy_eV": {"reaction": "Rh(solid) + HCl(g) + 3 HF(g) + PH3(g) → RhCl(PF3)* + 3.5 H2(g)", "rev-vdW-DF2": -3.59, "r²SCAN+rVV10": -4.03, "optB88-vdW": -3.84, "RPBE": -2.44, "range": "1.59 eV, 46% of their mean size (0.44 eV without RPBE)", "signs": "agree"}, "in_rev-vdW-DF2": {"bonded": "Rh to 2 Al and 2 Rh; Cl to 1 Rh", "bonds_to_the_slab_Å": {"Rh1–Al(s)": [2.39, 2.39], "Rh1–Rh(s)": [2.76, 2.92], "Cl2–Rh(s)": [2.49]}, "own_bonds_Å": {"Rh1–Cl2": 2.37, "Rh1–P4": 2.16, "F3–P4": 1.59, "P4–F5": 1.59, "P4–F6": 1.59}, "bader_charge_e": -1.25, "bader_charges_e": {"Rh1": -0.76, "Cl2": -0.46, "F3": -0.81, "P4": 2.38, "F5": -0.81, "F6": -0.79}, "work_function_eV": {"clean": 5.05, "with_it": 5.5}, "d_band_centre_of_the_bonded_atoms_when_clean_eV": -1.61, "largest_move_of_a_slab_atom_Å": 0.12, "wavenumbers_cm-1": "29 42 43 55 88 123 133 167 184 209 251 285 331 356 493 788 801 806", "structure_Å": "Rh1 0.00 0.00 1.72; Cl2 1.86 -1.32 2.38; F3 -1.58 2.59 3.01; P4 -1.43 1.01 2.99; F5 -2.97 0.63 3.01; F6 -1.19 0.84 4.54; Al(s) 0.81 1.37 -0.06; Al(s) -1.02 -1.21 -0.06; Rh(s) -1.82 1.29 -0.15; Rh(s) 1.69 -1.20 -0.10"}, "doubts": ["Some of these results are doubtful; see the notes after them."], "notes_on_the_results": {"doubts": ["In DFT 1 of its 5 starts didn't stay whole, and the lowest of those became Rh(PF2)Cl* + F*, so this minimum may be a high and short-lived one, whose energy is no guide to how strongly the face binds it."]}, "run_times": ["a search for a fragment's poses with the learned potential PET-MAD (70 atoms): 390 s on 16 vCPUs (AMD EPYC).", "relaxations with a learned potential, and not DFT (70 atoms): 23 s on one shared H100.", "rev-vdW-DF2 relaxation of a slab, 6 runs (64 to 70 atoms): 21 to 234 s each on 16 vCPUs (AMD EPYC, Intel Xeon).", "rev-vdW-DF2 single point on a slab, with a search for lower electronic states, 3 runs (64 to 70 atoms): 12 to 177 s each on 16 vCPUs (AMD EPYC).", "r²SCAN+rVV10 single point on a slab, with a search for lower electronic states, 2 runs (64 to 70 atoms): 72 to 275 s each on 16 vCPUs (AMD EPYC, Intel Xeon).", "optB88-vdW single point on a slab, with a search for lower electronic states, 2 runs (64 to 70 atoms): 21 to 52 s each on 16 vCPUs (AMD EPYC, Intel Xeon).", "RPBE single point on a slab, with a search for lower electronic states, 2 runs (64 to 70 atoms): 18 to 24 s each on 16 vCPUs (AMD EPYC).", "rev-vdW-DF2 force constants of an adsorbate by finite differences in the DFT code (70 atoms): 422 s on 16 vCPUs (AMD EPYC)."]}